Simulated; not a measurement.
{"formula": "Sr4Ta2O9", "space_group": "P6_3/m", "property": "surface energy and band edges", "of": {"face": "(0 0 0 1)", "termination": "half a plane of Sr, with 3 O at 1.62 Å beneath it as cut"}, "method": {"name": "r²SCAN on a slab", "program": "dft"}, "notes": ["The cut leaves half of one plane on each side, and a face that ends in a whole plane can have very different values.", "The cut breaks 10.0 Sr–O (2.47 Å) bonds per nm², for the two new faces together.", "The slab is bare and stoichiometric. A learned potential (PET-OMat) chose its cut and starting positions, from which r²SCAN relaxed it, with its middle held.", "The values leave out spin–orbit coupling.", "The remaining notes are on the crystal's structure and ground state.", "In a wide-gap oxide of Ti, V, Nb, Ta, Mo or W, the gap in r²SCAN is typically 0 to 15% below the measured edge of absorption, by our tests."], "caution": "Some of these results are doubtful; see the notes after them.", "structure": {"cell": {"a": 5.885, "c": 15.69}, "sites": [["Sr", "2a", 0, 0, 0.25], ["Sr", "2b", 0, 0, 0], ["Sr", "4f", "1/3", "2/3", 0.1375], ["Ta", "4f", "1/3", "2/3", 0.6548], ["O", "6h", 0.4495, 0.04, 0.25], ["O", "12i", 0.0823, 0.3506, 0.6029]], "relaxed_in": "r²SCAN", "starting_structure": "a calculated one from the Alexandria database", "slab": {"atoms": 120, "thickness_A": 31.4, "surface_cell": {"a": 5.89, "b": 10.19, "gamma": 90.0}}}, "values": {"surface_energy_J_per_m2": null, "ionisation_energy_eV": null, "electron_affinity_eV": null}, "ground_state": {"method": "r²SCAN", "program": "dft", "energy_above_hull_meV_per_atom": 7, "magnetic_order": "none"}, "notes_on_the_results": {"notes": ["More than 3.5 Å below the face, neighbouring atoms move 0.5 Å against each other as the slab relaxes, so it may no longer be a piece of this crystal. So its figures are unreliable, and none is given as a value.", "The remaining notes are on the crystal's structure and ground state.", "The crystal lies 7 meV per atom above another structure of this formula, one from Alexandria in space group P2_1/c."], "on_the_method": {"known_error": "None applies, since it gives no value."}}, "run_times": {"this_property": ["The learned potential PET-OMat, first guess at the structure, which DFT may not use (30 atoms): 11 s on 4 vCPUs (Intel Xeon).", "The learned potential PET-OMat, screening and relaxations of candidate slabs, 5 runs: from 2.7 min (at most 128 atoms, 1 face) to 14 min (at most 128 atoms, 10 faces) on 16 vCPUs (AMD EPYC), summing to 41 min.", "r²SCAN relaxation in a fixed cell, 7 runs (cell with vacuum): from 35 s (60 atoms, 6 k-points, 7 steps) to 2.4 min (150 atoms, 3 k-points, 12 steps) on 16 vCPUs (AMD EPYC), summing to 9.5 min.", "r²SCAN single point, 12 runs: from 15 s (60 atoms, 16 k-points) to 15 min (150 atoms, 40 k-points, cell with vacuum) on 16 vCPUs (AMD EPYC), summing to 29 min.", "r²SCAN single point, 3 runs (30 atoms): from 29 s to 34 s (both of those: 40 k-points) on 4 vCPUs (AMD EPYC), summing to 96 s.", "r²SCAN single point with band energies, 3 runs (8 k-points, cell with vacuum): from 2.5 min (120 atoms, bands at 22 k-points) to 4.4 min (150 atoms, bands at 14 k-points) on 16 vCPUs (AMD EPYC), summing to 10 min.", "r²SCAN single point with band energies (30 atoms, 32 k-points, bands at 1 k-point): 14 s on 4 vCPUs (AMD EPYC).", "HSE06 single point with band energies (30 atoms, 32 k-points, bands at 2 k-points): 47 s on 16 vCPUs (AMD EPYC).", "HSE06 single point (90 atoms, 3 k-points, cell with vacuum): 2.0 min on 16 vCPUs (AMD EPYC).", "Together these used 25 vCPU-hours.", "These runs were for 5 cuts of its faces together."]}}